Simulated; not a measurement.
{"formula": "BaLa2S4", "space_group": "I-42d", "property": "electric field gradients and quadrupole couplings", "method": {"name": "r²SCAN+rVV10", "program": "dft", "known_error": "In our tests on 74 crystals, 83 quadrupole couplings of various elements lay typically 10% from the measured ones, and within 25% four times in five, though small ones can be far off."}, "notes": ["The gradients are for atoms at rest. Vzz is the tensor's principal value of largest size. A coupling is the size of eQVzz/h, for the isotope's tabulated quadrupole moment Q (Stone, IAEA, INDC(NDS)-0833, 2021).", "The remaining notes are on the crystal's structure and ground state.", "The gap in r²SCAN+rVV10 is typically 20 to 30% too narrow, by our tests."], "caution": "Some of these results are doubtful; see the notes after them.", "values": {"sites": {"Ba": {"Vzz_1e21_V_per_m2": 2.04, "asymmetry": 0.0, "isotope": "137Ba", "quadrupole_coupling_size_MHz": 11.7, "highest_NQR_line_MHz": 5.83}, "La": {"Vzz_1e21_V_per_m2": 7.13, "asymmetry": 0.98, "isotope": "139La", "quadrupole_coupling_size_MHz": 35.5, "highest_NQR_line_MHz": 6.82}, "S": {"Vzz_1e21_V_per_m2": 1.86, "asymmetry": 0.81, "isotope": "33S", "quadrupole_coupling_size_MHz": 3.12, "highest_NQR_line_MHz": 1.72}}}, "structure": {"cell": {"a": 8.939, "c": 8.878}, "sites": [["Ba", "4a", 0, 0, 0], ["La", "8d", 0.3734, 0.25, 0.125], ["S", "16e", 0.0774, 0.1692, 0.3119]], "relaxed_in": "r²SCAN+rVV10", "starting_structure": "a calculated one from the Materials Project"}, "ground_state": {"method": "r²SCAN+rVV10", "program": "dft", "energy_above_hull_meV_per_atom": 0, "magnetic_order": "none"}, "notes_on_the_results": {"notes": ["Where the asymmetry is near 1, Vzz's sign and axis say little."]}, "run_times": {"this_property": ["r²SCAN+rVV10 single point with electric field gradients (14 atoms, 5×5×5 k-mesh): 26 s on 4 vCPUs (AMD EPYC)."]}}